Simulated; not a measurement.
{"material": "amorphous As₇Se₆₅Te₂₈", "family": "infrared chalcogenide glasses", "design": {"base": "Se", "second": "As", "second_percent": 7, "third": "Te", "third_percent": 28, "fourth": null, "fourth_percent": 0}, "nominal_atomic_percent": {"As": 7.0, "Se": 65.0, "Te": 28.0}, "method": "One cell of this glass. A learned potential (a NEP) made a melt of about 100 atoms at 1400 K. The DFT code then cooled it on r²SCAN+rVV10's own forces, from 1200 to 300 K at 14 K/ps under 0.3 GPa, at Γ, with large-core PAW datasets, a cutoff of 300 eV, a smearing of 0.15 eV, steps of 10 fs and a loose convergence of the electrons. It then relaxed the atoms and the volume at 0 K, with its usual datasets. One cell's values scatter about the glass's. The load was chosen to bring six trial glasses near their measured densities when a learned potential cooled them. So fast a quench leaves more disorder than a real glass has, and the composition may really crystallise or unmix. The DFT code calculated the cells in r²SCAN+rVV10 at Γ, without spin. A cell counts as relaxed if no force is over 0.15 eV/Å. A learned potential proposes how the ions follow a strain or a field, and directions in which it slides are pinned. That can leave one cell's modulus a fifth too high. The moduli are Voigt's averages, an upper bound. Neighbours are counted within 0.4 Å of the sum of their covalent radii but not across four-membered rings, and their means are over the atoms. The mean bond length averages each kind of bond's median. The formation energy is from the elements' crystals, in the same build and at the same cutoff but on their own k-meshes, with no correction. The electrons' responses are plain r²SCAN's. ε∞ and the Born charges are by perturbation theory, on a shifted 2×2×2 mesh. The spectrum is the DFT code's, of independent electrons on a 2×2×2 mesh, with the empty bands raised by HSE06's shift. Tauc's line is fitted where α is 100,000 to 400,000 per cm. The index is at 1550 nm, from that spectrum alone. The index leaves out the defects' absorption, below the Tauc gap or under 0.25 eV in r²SCAN. From that cut up to the foot of the range of Tauc's fit, or to 0.2 eV above the cut if that is higher, ε₂ is capped by a curve of Tauc's form, (1 − cut/E)², which is scaled to meet the spectrum there, so that ε₂ falls to zero with no step. That shape is a choice. The cut, and the share of ε₂ that the cap keeps, are the whole glass's. A nearly gapless cell's index can be a fifth from the others'. In plain r²SCAN this cell's gap is 0.34 eV at Γ, but 0.19 eV on the spectrum's mesh, so a gap at Γ overstates its band gap.", "check_against_measurements": "None of these values has been checked against measurements.", "atoms_in_the_cell": {"As": 8, "Se": 66, "Te": 28}, "density_g_per_cm3": 4.769, "youngs_modulus_gpa": null, "mean_coordination": 2.157, "mean_bond_length_angstrom": 2.497, "formation_energy_ev_per_atom": 0.072, "refractive_index": 3.171, "tauc_gap_ev": 1.092, "bulk_modulus_gpa": null, "shear_modulus_gpa": null, "hse06_gap_between_levels_at_gamma_ev": 0.538, "failures": ["It gave no response to a field. Its gap in r²SCAN is under 0.25 eV, at Γ or on a 2×2×2 mesh, which is too narrow for a response to a field."], "structure_relaxed_by_dft": {"cubic_cell_side_angstrom": 14.839, "positions_angstrom": {"As": [[3.533, 0.015, 6.62], [10.906, 2.184, 14.155], [14.517, 10.815, 9.712], [12.337, 2.314, 6.417], [11.006, 5.141, 9.107], [8.768, 2.581, 8.773], [3.262, 13.399, 13.048], [5.603, 10.812, 13.843]], "Se": [[6.887, 10.555, 1.012], [1.512, 10.945, 5.603], [1.491, 6.376, 0.695], [3.523, 3.375, 8.393], [3.883, 10.742, 10.74], [6.922, 2.328, 7.167], [8.43, 11.283, 6.216], [12.792, 11.024, 6.499], [14.768, 2.233, 3.502], [5.113, 1.309, 14.202], [1.858, 5.743, 11.77], [13.16, 14.598, 8.599], [0.286, 7.127, 6.489], [10.276, 8.327, 5.183], [14.741, 4.763, 9.242], [8.632, 1.309, 14.271], [4.326, 1.481, 2.947], [12.576, 8.643, 14.295], [0.123, 8.748, 11.001], [7.794, 4.418, 9.975], [14.337, 1.367, 7.327], [3.199, 7.049, 4.536], [9.45, 7.335, 11.815], [8.422, 1.425, 10.848], [11.817, 0.348, 5.122], [14.253, 5.468, 1.481], [1.298, 14.521, 13.931], [1.997, 14.579, 4.805], [9.107, 14.615, 7.326], [12.314, 0.221, 14.375], [14.727, 12.336, 6.57], [12.362, 5.563, 13.022], [14.767, 13.303, 2.595], [4.595, 7.458, 8.627], [9.77, 10.717, 12.481], [5.059, 11.218, 4.442], [3.559, 9.215, 7.43], [2.031, 11.984, 11.504], [11.377, 9.914, 10.996], [13.409, 3.721, 4.699], [3.561, 11.79, 14.803], [4.337, 11.171, 8.454], [9.511, 0.626, 5.11], [9.128, 13.986, 10.46], [5.925, 0.275, 4.182], [3.277, 7.292, 12.817], [2.643, 2.258, 6.514], [5.63, 2.624, 1.344], [13.236, 9.425, 8.215], [6.631, 5.631, 13.614], [8.085, 5.404, 2.176], [8.181, 0.5, 1.596], [10.193, 7.288, 8.613], [11.189, 3.117, 1.525], [3.124, 4.807, 1.127], [8.419, 3.575, 3.552], [2.531, 13.899, 8.667], [11.141, 6.126, 4.884], [12.793, 11.869, 11.016], [1.308, 6.498, 8.513], [12.985, 6.273, 9.744], [11.869, 14.591, 1.81], [1.34, 9.781, 1.994], [7.614, 9.731, 9.605], [7.276, 13.23, 6.927], [12.455, 10.627, 2.925]], "Te": [[9.281, 4.661, 5.749], [4.925, 2.945, 12.318], [5.566, 4.481, 7.33], [9.626, 10.697, 8.412], [10.309, 9.253, 2.791], [14.278, 8.791, 3.246], [2.137, 12.116, 3.375], [7.376, 7.361, 8.53], [5.49, 6.834, 11.612], [6.201, 12.907, 2.762], [1.863, 0.983, 10.224], [0.038, 9.369, 13.436], [6.88, 12.857, 10.531], [9.932, 4.792, 11.645], [2.175, 3.455, 12.876], [14.792, 12.624, 0.173], [1.2, 5.405, 4.876], [7.012, 12.927, 13.319], [6.501, 9.13, 4.317], [5.75, 8.19, 1.826], [14.216, 0.051, 10.954], [4.693, 5.577, 3.172], [14.503, 3.023, 0.89], [13.613, 3.436, 12.771], [10.343, 5.397, 0.645], [9.69, 13.273, 1.885], [8.287, 7.523, 14.119], [11.247, 10.779, 14.682]]}}, "notes_on_the_results": {"why_null": "Values of youngs_modulus_gpa, bulk_modulus_gpa and shear_modulus_gpa that aren't known to be sound are left out."}, "run_times": ["melt and quench on a learned NEP in LAMMPS, and an anneal on PET-MAD-S 1.6, of which only 4 hot melts are used here, 6 runs (98 to 102 atoms): 1,191 to 1,711 s each on 4 vCPUs (AMD EPYC).", "r²SCAN+rVV10 dynamics in the DFT code, for one of a quench's four stages, 16 runs (98 to 102 atoms): 155 to 273 s each on one H100.", "r²SCAN+rVV10 relaxation, 4 runs (98 to 102 atoms): 274 to 1,514 s each on 8 vCPUs (AMD EPYC, Intel Xeon).", "r²SCAN optical spectrum and HSE06 levels in the DFT code, 4 runs (98 to 102 atoms): 381 to 552 s each on 16 vCPUs (Intel Xeon).", "r²SCAN+rVV10 elastic constants in the DFT code, with the ions' moves proposed by the learned potential PET-MAD-S 1.6, 4 runs (98 to 102 atoms): 272 to 513 s each on 16 vCPUs (AMD EPYC, Intel Xeon).", "r²SCAN response to a field in the DFT code, 3 runs (98 to 102 atoms): 21 to 23 s each on one H100.", "r²SCAN+rVV10 force constants in the DFT code, along moves proposed by the learned potential PET-MAD-S 1.6, 3 runs (98 to 102 atoms): 202 to 242 s each on 16 vCPUs (AMD EPYC, Intel Xeon)."]}